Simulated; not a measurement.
{"formula": "Ca3Ni2Cu2As4", "space_group": "P-3m1", "property": "Bader charges", "method": {"name": "r²SCAN, with Bader's analysis of the density", "program": "our DFT code", "known_error": "In our tests on over 100 crystals, our DFT code's and VASP's mean charges of an element differed by 0.01 e in the median, and by about 0.3 e at most, in perchlorates, where our DFT code's match a calculation with all the electrons."}, "notes": ["Sites are numbered by element in the order of the structure's list, and are given only where an element's atoms differ by 0.05 e or more.", "A Bader charge is not an oxidation state: in a salt it's usually smaller, and in an alloy it also counts how the atoms share the space.", "Our own script averages the atoms' charges, and gives any maximum of the density on a bond between two like atoms of a non-metal or metalloid to those atoms.", "Electrons between the atoms, as in an electride, count as an atom's unless the density has a maximum there."], "structure": {"cell": {"a": 4.04, "c": 14.784}, "sites": [["Ca", "1a", 0, 0, 0], ["Ca", "2c", 0, 0, 0.2784], ["Ni", "2d", "1/3", "2/3", 0.4434], ["Cu", "2d", "1/3", "2/3", 0.8578], ["As", "2d", "1/3", "2/3", 0.1371], ["As", "2d", "1/3", "2/3", 0.597]], "relaxed_in": "r²SCAN", "starting_structure": "a calculated one from the Alexandria database"}, "values": {"mean_charges_e": {"Ca": 1.42, "Ni": 0.06, "Cu": -0.18, "As": -1.01}, "charges_of_unlike_sites_e": {"As1": -1.22, "As2": -0.8}, "mean_basin_volumes_Å3": {"Ca": 13.6, "Ni": 15.0, "Cu": 16.8, "As": 26.2}}, "ground_state": {"method": "r²SCAN", "program": "our DFT code", "energy_above_hull_meV_per_atom": 37, "magnetic_order": "none"}, "run_times": {"this_property": ["Our DFT code, r²SCAN single point with Bader charges (11 atoms, 576 k-points): 31 s on 4 vCPUs (AMD EPYC)."]}}